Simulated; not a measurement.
{"material": "amorphous SiO₂ on AlGaAs₂", "family": "amorphous insulators on silicon, germanium and other cubic channels", "design": {"channel": "AlGaAs2", "host": "Si", "guest": null, "share": 0.5, "nitrogen": 0}, "what": "one periodic stack of amorphous SiO₂ and AlGaAs₂(001), with two interfaces", "formula": "Al24Ga24As40O110Si49", "method": "A stack is periodic, with two abrupt interfaces on AlGaAs₂(001), and has no native oxide, interlayer, hydrogen or fixed charge. Both of the channel's faces end in Al and Ga. The insulator has just enough extra anions to take the electrons of the faces' cut bonds. The channel is an unstrained, ordered cell of eight atoms, and not a random alloy. The insulator was melted and quenched between the faces by the learned potential PET-MAD, with every mass set to 25 u, under restraints that keep the channel whole, its back bonds free of anions, the anions apart and the film unpolarised. Then r²SCAN relaxed it for up to about eight steps at one k-point, with the channel's inner planes held, and lined up the two sides by the potentials at their atoms. The insulator's edges are medians over 6 cells of the glass alone, which PET-MAD quenched and r²SCAN relaxed. They are from PBE0 with 1/ε∞ of exact exchange, in one snapshot of PET-MAD's zero-point and 300 K vibrations. The channel's edges are HSE06's at r²SCAN's lattice, with the valence edge raised as spin–orbit coupling raises r²SCAN's. The code is our DFT code, but for the channel's lattice and spin–orbit shift and the glass's ε∞, which are VASP's.", "check_against_measurements": {"summary": "This method failed its check, against internal photoemission from one group on 12 channels and photoemission from seven groups on silicon. Between channels, a change in the insulator's conduction edge over the channel's valence edge was 0.68 eV off (root mean square), where 0.5 was allowed and predicting no change gives 0.70. A change of insulator was 0.69 eV off for electrons, against 0.64, and 0.87 for holes, against 0.92. Without silica, both were about twice as far off as predicting no change. Against internal photoemission, the conduction edges of insulators other than silica lay 0.5 eV too low on silicon, on average, and 0.5 eV too high on germanium. Barriers for holes were 0.7 eV too high on average, and Al₂O₃'s and HfO₂'s on silicon 0.9 to 2.3 eV too high. Nine of the alloy channels weren't compared, SiGe among them. The channel's gap, which the barrier for electrons subtracts, is unchecked, as are the density, the permittivity and the bonds.", "properties": {}}, "caveats": ["The potential feels no long-range field, and it sets where the ions near the interface end up, and so the interface's dipole. Melting eight pairs again in r²SCAN moved their mean barriers by up to 0.7 eV, and the standard errors leave that out.", "A stack has a gap if r²SCAN gives it over 0.3 eV at its one k-point. The others are averaged in, and the mean is unsound if they are the majority.", "By our own rule, a cell is partly crystallised if its cations' strongest Bragg peak is over half a perfect crystal's. Glassy ones have 0.15 to 0.4 of it, and some lie between.", "The hybrid's gaps of these glasses can miss those of real films by about 2 eV either way. Silica's is 9.9 eV against a measured 8.9 (Afanas'ev and Stesmans, 2000)."], "this_stack": {"electron_barrier_ev": 1.481, "hole_barrier_ev": 6.613, "r2scan_gap_at_one_k_point_ev": 0.87}, "mean_of_all_stacks": {"electron_barrier_ev": 2.857, "hole_barrier_ev": 5.237, "percent_with_a_gap": 90.0}, "partly_crystallised": false, "strongest_bragg_peak_of_the_cations": 0.183, "mean_atom_of_the_channel_faces": {"bonds_to_insulator_anions": 2.125, "bonds_to_insulator_cations": 0.062, "bonds_along_the_face": 0.0, "share_with_under_four_bonds": 0.062}, "largest_force_left_ev_angstrom": 0.028, "quench_ps": 13.8, "structure_from_learned_potential": {"lattice_angstrom": [[11.347, 0.0, 0.0], [0.0, 11.347, 0.0], [0.0, 0.0, 32.117]], "sites_fractional": [["Al", 0.9735, 0.0934, 0.4513], ["Ga", 0.2687, 0.2265, 0.4358], ["Al", 0.0224, 0.5207, 0.4593], ["Ga", 0.2691, 0.7784, 0.4278], ["Al", 0.4908, 0.9796, 0.4297], ["Ga", 0.7397, 0.252, 0.4384], ["Al", 0.5423, 0.554, 0.4597], ["Ga", 0.7637, 0.7158, 0.4412], ["As", 0.1319, 0.3781, 0.406], ["As", 0.3774, 0.1116, 0.3862], ["As", 0.1088, 0.8944, 0.4018], ["As", 0.383, 0.6163, 0.3993], ["As", 0.6203, 0.3992, 0.4007], ["As", 0.8615, 0.1292, 0.3892], ["As", 0.6359, 0.8536, 0.3969], ["As", 0.8981, 0.6073, 0.3991], ["Al", 0.0042, 0.258, 0.3549], ["Ga", 0.2383, 0.99, 0.3506], ["Al", 0.0057, 0.7533, 0.3557], ["Ga", 0.2503, 0.4988, 0.3557], ["Al", 0.5068, 0.2598, 0.3538], ["Ga", 0.7447, 0.9893, 0.3516], ["Al", 0.4982, 0.7432, 0.3532], ["Ga", 0.7536, 0.4989, 0.3541], ["As", 0.1246, 0.125, 0.3092], ["As", 0.3754, 0.375, 0.3092], ["As", 0.1246, 0.625, 0.3092], ["As", 0.3754, 0.875, 0.3092], ["As", 0.6246, 0.125, 0.3092], ["As", 0.8754, 0.375, 0.3092], ["As", 0.6246, 0.625, 0.3092], ["As", 0.8754, 0.875, 0.3092], ["Al", 0.0, 0.0, 0.265], ["Ga", 0.25, 0.25, 0.265], ["Al", 0.0, 0.5, 0.265], ["Ga", 0.25, 0.75, 0.265], ["Al", 0.5, 0.0, 0.265], ["Ga", 0.75, 0.25, 0.265], ["Al", 0.5, 0.5, 0.265], ["Ga", 0.75, 0.75, 0.265], ["As", 0.1246, 0.375, 0.2208], ["As", 0.3754, 0.125, 0.2208], ["As", 0.1246, 0.875, 0.2208], ["As", 0.3754, 0.625, 0.2208], ["As", 0.6246, 0.375, 0.2208], ["As", 0.8754, 0.125, 0.2208], ["As", 0.6246, 0.875, 0.2208], ["As", 0.8754, 0.625, 0.2208], ["Al", 0.0, 0.25, 0.1767], ["Ga", 0.25, 0.0, 0.1767], ["Al", 0.0, 0.75, 0.1767], ["Ga", 0.25, 0.5, 0.1767], ["Al", 0.5, 0.25, 0.1767], ["Ga", 0.75, 0.0, 0.1767], ["Al", 0.5, 0.75, 0.1767], ["Ga", 0.75, 0.5, 0.1767], ["As", 0.1246, 0.125, 0.1325], ["As", 0.3754, 0.375, 0.1325], ["As", 0.1246, 0.625, 0.1325], ["As", 0.3754, 0.875, 0.1325], ["As", 0.6246, 0.125, 0.1325], ["As", 0.8754, 0.375, 0.1325], ["As", 0.6246, 0.625, 0.1325], ["As", 0.8754, 0.875, 0.1325], ["Al", 0.0058, 0.9946, 0.0872], ["Ga", 0.2471, 0.2488, 0.0889], ["Al", 0.9965, 0.5052, 0.0842], ["Ga", 0.2494, 0.7482, 0.0875], ["Al", 0.4977, 0.9986, 0.089], ["Ga", 0.7581, 0.2443, 0.0912], ["Al", 0.5029, 0.501, 0.0892], ["Ga", 0.7596, 0.7387, 0.0859], ["As", 0.1278, 0.3726, 0.0426], ["As", 0.3662, 0.1206, 0.0462], ["As", 0.1264, 0.869, 0.041], ["As", 0.384, 0.6317, 0.0447], ["As", 0.6307, 0.3672, 0.0522], ["As", 0.8847, 0.1261, 0.0447], ["As", 0.6138, 0.8563, 0.0486], ["As", 0.8789, 0.626, 0.0338], ["Al", 0.9698, 0.2855, 0.9989], ["Ga", 0.264, 0.9843, 0.9983], ["Al", 0.017, 0.7707, 0.9838], ["Ga", 0.2872, 0.4789, 0.0066], ["Al", 0.5096, 0.2369, 0.0104], ["Ga", 0.7306, 0.0007, 0.017], ["Al", 0.4701, 0.7796, 0.9951], ["Ga", 0.7474, 0.4685, 0.9998], ["O", 0.1297, 0.1324, 0.4682], ["O", 0.6133, 0.3402, 0.7573], ["O", 0.2205, 0.4052, 0.8758], ["O", 0.5496, 0.2491, 0.9528], ["O", 0.6431, 0.9009, 0.6004], ["Si", 0.9285, 0.2998, 0.511], ["O", 0.0932, 0.636, 0.4858], ["O", 0.7607, 0.5184, 0.7547], ["O", 0.0398, 0.2336, 0.5331], ["O", 0.251, 0.2221, 0.6753], ["O", 0.3693, 0.3451, 0.5587], ["O", 0.6356, 0.2669, 0.4823], ["O", 0.9897, 0.5202, 0.7497], ["Si", 0.3357, 0.6612, 0.8481], ["O", 0.4259, 0.3793, 0.9926], ["O", 0.8521, 0.5871, 0.5456], ["Si", 0.1212, 0.5443, 0.6348], ["O", 0.6587, 0.6138, 0.894], ["O", 0.5156, 0.7028, 0.4747], ["O", 0.3787, 0.3889, 0.7616], ["O", 0.4681, 0.4719, 0.4958], ["O", 0.4224, 0.5555, 0.5733], ["Si", 0.3484, 0.2741, 0.7859], ["O", 0.169, 0.8845, 0.867], ["Si", 0.479, 0.6735, 0.6906], ["O", 0.8753, 0.7253, 0.7585], ["O", 0.3223, 0.9972, 0.8057], ["O", 0.6129, 0.1116, 0.9993], ["O", 0.6698, 0.3385, 0.6782], ["Si", 0.7326, 0.56, 0.8566], ["O", 0.9965, 0.7356, 0.8625], ["O", 0.8103, 0.8366, 0.8955], ["O", 0.4792, 0.8531, 0.5372], ["O", 0.4453, 0.5962, 0.7325], ["O", 0.0956, 0.0003, 0.533], ["Si", 0.8327, 0.8991, 0.5086], ["Si", 0.5705, 0.3188, 0.6417], ["O", 0.1152, 0.3218, 0.731], ["O", 0.6204, 0.6697, 0.6817], ["O", 0.7638, 0.9297, 0.7454], ["O", 0.8869, 0.2375, 0.8732], ["O", 0.8122, 0.3335, 0.8022], ["Si", 0.5179, 0.1884, 0.4877], ["Si", 0.8738, 0.5467, 0.5935], ["Si", 0.2837, 0.4064, 0.9216], ["O", 0.3767, 0.8874, 0.9795], ["O", 0.5439, 0.0174, 0.8327], ["Si", 0.5161, 0.3911, 0.9514], ["Si", 0.8716, 0.5953, 0.7394], ["O", 0.4081, 0.6219, 0.6515], ["O", 0.6619, 0.4692, 0.549], ["O", 0.2934, 0.8474, 0.6282], ["O", 0.8648, 0.8845, 0.8171], ["O", 0.3897, 0.8875, 0.4566], ["O", 0.0062, 0.9679, 0.6749], ["O", 0.807, 0.0482, 0.644], ["O", 0.3689, 0.0218, 0.6757], ["O", 0.8374, 0.7732, 0.4863], ["O", 0.21, 0.6578, 0.8716], ["Si", 0.3832, 0.5166, 0.6193], ["Si", 0.088, 0.9593, 0.716], ["O", 0.9021, 0.8637, 0.9718], ["O", 0.2581, 0.1505, 0.5423], ["Si", 0.151, 0.1756, 0.932], ["O", 0.6969, 0.5819, 0.4782], ["O", 0.007, 0.1936, 0.6692], ["O", 0.9143, 0.0337, 0.9123], ["O", 0.2171, 0.5346, 0.7398], ["O", 0.1493, 0.6809, 0.6445], ["Si", 0.8916, 0.3519, 0.8441], ["Si", 0.7313, 0.3605, 0.571], ["O", 0.3766, 0.9654, 0.8838], ["Si", 0.3218, 0.8855, 0.676], ["O", 0.0782, 0.8639, 0.6007], ["O", 0.648, 0.486, 0.8237], ["O", 0.6742, 0.1365, 0.7289], ["O", 0.0769, 0.4781, 0.676], ["O", 0.6951, 0.9244, 0.5211], ["O", 0.0139, 0.5443, 0.6019], ["O", 0.9936, 0.0722, 0.6], ["O", 0.0953, 0.7564, 0.9369], ["O", 0.426, 0.409, 0.9123], ["O", 0.2411, 0.2808, 0.943], ["O", 0.8947, 0.9968, 0.481], ["Si", 0.1226, 0.2094, 0.6994], ["O", 0.391, 0.2444, 0.4727], ["Si", 0.2008, 0.6452, 0.5179], ["Si", 0.4279, 0.7952, 0.4944], ["Si", 0.2962, 0.9114, 0.8468], ["O", 0.3507, 0.7906, 0.8277], ["O", 0.9607, 0.4297, 0.4962], ["Si", 0.183, 0.7739, 0.6081], ["O", 0.572, 0.0679, 0.9097], ["O", 0.2931, 0.7378, 0.4952], ["O", 0.6345, 0.2846, 0.5991], ["O", 0.3904, 0.1697, 0.6106], ["O", 0.7251, 0.9858, 0.9558], ["Si", 0.8399, 0.9254, 0.9333], ["Si", 0.3685, 0.1544, 0.6594], ["O", 0.3441, 0.5701, 0.8088], ["O", 0.5363, 0.7101, 0.9539], ["O", 0.1339, 0.1864, 0.8809], ["O", 0.7914, 0.6738, 0.8349], ["Si", 0.6476, 0.9942, 0.7278], ["O", 0.6209, 0.9633, 0.6796], ["Si", 0.7078, 0.4186, 0.7844], ["O", 0.765, 0.1977, 0.9386], ["O", 0.5537, 0.0675, 0.4653], ["Si", 0.8761, 0.8646, 0.7676], ["O", 0.6526, 0.7078, 0.5498], ["O", 0.4935, 0.1585, 0.5375], ["Si", 0.5195, 0.9679, 0.8804], ["O", 0.8517, 0.6131, 0.6904], ["O", 0.6302, 0.469, 0.9576], ["Si", 0.8663, 0.784, 0.8531], ["O", 0.2376, 0.2589, 0.8136], ["O", 0.7882, 0.8215, 0.6597], ["O", 0.8395, 0.4673, 0.8677], ["Si", 0.8898, 0.1726, 0.9173], ["Si", 0.0146, 0.9568, 0.571], ["O", 0.2047, 0.8814, 0.7057], ["O", 0.4392, 0.6427, 0.8811], ["Si", 0.6189, 0.2591, 0.7162], ["Si", 0.0996, 0.4644, 0.7249], ["Si", 0.7157, 0.5931, 0.5294], ["O", 0.4247, 0.8047, 0.6963], ["O", 0.4668, 0.4111, 0.6373], ["Si", 0.3831, 0.4688, 0.5344], ["O", 0.2524, 0.5131, 0.521], ["O", 0.1974, 0.7019, 0.5648], ["O", 0.5265, 0.9738, 0.7543], ["O", 0.1836, 0.0566, 0.9538], ["O", 0.7809, 0.6307, 0.618], ["Si", 0.1178, 0.7592, 0.8876], ["O", 0.0316, 0.3572, 0.8317], ["O", 0.0085, 0.2164, 0.9468], ["Si", 0.3459, 0.5333, 0.7607], ["O", 0.2448, 0.5094, 0.9522], ["O", 0.5697, 0.8359, 0.8857], ["O", 0.8129, 0.2844, 0.5404], ["Si", 0.716, 0.9345, 0.6427], ["O", 0.2441, 0.4813, 0.6207], ["Si", 0.1338, 0.1327, 0.5198], ["Si", 0.7553, 0.6833, 0.6631], ["Si", 0.4577, 0.0308, 0.7935], ["O", 0.4394, 0.1724, 0.7783], ["Si", 0.6182, 0.8466, 0.5531], ["Si", 0.6427, 0.1255, 0.9487], ["Si", 0.1496, 0.3031, 0.8521], ["Si", 0.9495, 0.0733, 0.6474], ["O", 0.8716, 0.3842, 0.9813], ["O", 0.0048, 0.9115, 0.7528], ["O", 0.8954, 0.2294, 0.4681], ["O", 0.4992, 0.2214, 0.6782], ["O", 0.8253, 0.4151, 0.6039], ["O", 0.1325, 0.0924, 0.7281], ["Si", 0.3778, 0.2046, 0.5607], ["O", 0.8972, 0.8946, 0.5544], ["Si", 0.5508, 0.7028, 0.905]]}, "structure_after_r2scan": {"lattice_angstrom": [[11.347, 0.0, 0.0], [0.0, 11.347, 0.0], [0.0, 0.0, 32.117]], "sites_fractional": [["Al", 0.9651, 0.1078, 0.453], ["Ga", 0.2683, 0.2344, 0.436], ["Al", 0.0186, 0.5276, 0.46], ["Ga", 0.264, 0.7839, 0.4253], ["Al", 0.4849, 0.985, 0.4294], ["Ga", 0.7331, 0.259, 0.4387], ["Al", 0.5333, 0.566, 0.4581], ["Ga", 0.7595, 0.7257, 0.4403], ["As", 0.1298, 0.3826, 0.4071], ["As", 0.3741, 0.1181, 0.3862], ["As", 0.1043, 0.898, 0.4017], ["As", 0.3791, 0.6214, 0.3996], ["As", 0.6174, 0.4052, 0.4013], ["As", 0.8558, 0.1342, 0.3904], ["As", 0.6321, 0.8591, 0.3973], ["As", 0.8949, 0.612, 0.4002], ["Al", 0.0027, 0.2577, 0.3552], ["Ga", 0.2377, 0.9904, 0.3506], ["Al", 0.0049, 0.7539, 0.3554], ["Ga", 0.2496, 0.499, 0.3551], ["Al", 0.5082, 0.2622, 0.3538], ["Ga", 0.7453, 0.9908, 0.3515], ["Al", 0.4983, 0.7451, 0.3527], ["Ga", 0.7537, 0.5006, 0.354], ["As", 0.1246, 0.125, 0.3092], ["As", 0.3754, 0.375, 0.3092], ["As", 0.1246, 0.625, 0.3092], ["As", 0.3754, 0.875, 0.3092], ["As", 0.6246, 0.125, 0.3092], ["As", 0.8754, 0.375, 0.3092], ["As", 0.6246, 0.625, 0.3092], ["As", 0.8754, 0.875, 0.3092], ["Al", 0.0, 0.0, 0.265], ["Ga", 0.25, 0.25, 0.265], ["Al", 0.0, 0.5, 0.265], ["Ga", 0.25, 0.75, 0.265], ["Al", 0.5, 0.0, 0.265], ["Ga", 0.75, 0.25, 0.265], ["Al", 0.5, 0.5, 0.265], ["Ga", 0.75, 0.75, 0.265], ["As", 0.1246, 0.375, 0.2208], ["As", 0.3754, 0.125, 0.2208], ["As", 0.1246, 0.875, 0.2208], ["As", 0.3754, 0.625, 0.2208], ["As", 0.6246, 0.375, 0.2208], ["As", 0.8754, 0.125, 0.2208], ["As", 0.6246, 0.875, 0.2208], ["As", 0.8754, 0.625, 0.2208], ["Al", 0.0, 0.25, 0.1767], ["Ga", 0.25, 0.0, 0.1767], ["Al", 0.0, 0.75, 0.1767], ["Ga", 0.25, 0.5, 0.1767], ["Al", 0.5, 0.25, 0.1767], ["Ga", 0.75, 0.0, 0.1767], ["Al", 0.5, 0.75, 0.1767], ["Ga", 0.75, 0.5, 0.1767], ["As", 0.1246, 0.125, 0.1325], ["As", 0.3754, 0.375, 0.1325], ["As", 0.1246, 0.625, 0.1325], ["As", 0.3754, 0.875, 0.1325], ["As", 0.6246, 0.125, 0.1325], ["As", 0.8754, 0.375, 0.1325], ["As", 0.6246, 0.625, 0.1325], ["As", 0.8754, 0.875, 0.1325], ["Al", 0.0048, 0.9956, 0.0871], ["Ga", 0.2458, 0.2502, 0.0894], ["Al", 0.9957, 0.5061, 0.0844], ["Ga", 0.248, 0.7503, 0.088], ["Al", 0.4963, 0.9994, 0.0888], ["Ga", 0.7574, 0.2447, 0.0914], ["Al", 0.502, 0.5017, 0.0893], ["Ga", 0.7581, 0.7409, 0.0863], ["As", 0.1248, 0.3722, 0.0426], ["As", 0.3624, 0.1216, 0.0462], ["As", 0.1238, 0.8692, 0.0405], ["As", 0.3829, 0.6345, 0.045], ["As", 0.6302, 0.3684, 0.0521], ["As", 0.8832, 0.1273, 0.0438], ["As", 0.6111, 0.8558, 0.0475], ["As", 0.8774, 0.629, 0.0333], ["Al", 0.9649, 0.2889, 0.9995], ["Ga", 0.259, 0.988, 0.9985], ["Al", 0.0092, 0.7722, 0.9849], ["Ga", 0.2825, 0.4825, 0.0082], ["Al", 0.5052, 0.2393, 0.0113], ["Ga", 0.7269, 0.0036, 0.0177], ["Al", 0.4629, 0.7832, 0.9951], ["Ga", 0.7452, 0.4721, 1.0], ["O", 0.1193, 0.1396, 0.4702], ["O", 0.6043, 0.3503, 0.7585], ["O", 0.2163, 0.4121, 0.877], ["O", 0.5437, 0.2517, 0.9532], ["O", 0.6286, 0.9135, 0.6008], ["Si", 0.9216, 0.3109, 0.5124], ["O", 0.0858, 0.6459, 0.4866], ["O", 0.7519, 0.5272, 0.7561], ["O", 0.0277, 0.2382, 0.5354], ["O", 0.2363, 0.2356, 0.676], ["O", 0.3669, 0.3581, 0.5589], ["O", 0.6303, 0.2655, 0.4835], ["O", 0.9797, 0.5378, 0.7479], ["Si", 0.3263, 0.6678, 0.8466], ["O", 0.4217, 0.382, 0.9938], ["O", 0.8415, 0.6005, 0.5448], ["Si", 0.1118, 0.5563, 0.6335], ["O", 0.6515, 0.6211, 0.895], ["O", 0.5078, 0.7126, 0.4759], ["O", 0.3684, 0.3983, 0.7595], ["O", 0.4614, 0.4823, 0.4949], ["O", 0.4166, 0.5687, 0.5726], ["Si", 0.338, 0.2864, 0.7856], ["O", 0.1599, 0.89, 0.8676], ["Si", 0.4649, 0.688, 0.6893], ["O", 0.8597, 0.7381, 0.7583], ["O", 0.3108, 0.0065, 0.8069], ["O", 0.6077, 0.1139, 0.9999], ["O", 0.657, 0.3516, 0.6793], ["Si", 0.7246, 0.5658, 0.8579], ["O", 0.9901, 0.7416, 0.8607], ["O", 0.8055, 0.8387, 0.8967], ["O", 0.4703, 0.8673, 0.5363], ["O", 0.4336, 0.6075, 0.7306], ["O", 0.0928, 0.0078, 0.5368], ["Si", 0.8254, 0.9114, 0.5093], ["Si", 0.5588, 0.3345, 0.6423], ["O", 0.0971, 0.3354, 0.7306], ["O", 0.6061, 0.6855, 0.6799], ["O", 0.7501, 0.9429, 0.7467], ["O", 0.8777, 0.2414, 0.8734], ["O", 0.8056, 0.3417, 0.8029], ["Si", 0.5116, 0.1898, 0.4894], ["Si", 0.8643, 0.5637, 0.5927], ["Si", 0.2788, 0.4115, 0.9232], ["O", 0.3725, 0.8931, 0.979], ["O", 0.5335, 0.0244, 0.8332], ["Si", 0.5113, 0.3941, 0.9527], ["Si", 0.8578, 0.6081, 0.7394], ["O", 0.3947, 0.6393, 0.6496], ["O", 0.6514, 0.4844, 0.5497], ["O", 0.2809, 0.8624, 0.6286], ["O", 0.8523, 0.8916, 0.8182], ["O", 0.3801, 0.8925, 0.4548], ["O", 0.9873, 0.9821, 0.6766], ["O", 0.7898, 0.0638, 0.6448], ["O", 0.355, 0.0367, 0.6762], ["O", 0.8286, 0.7877, 0.4859], ["O", 0.2028, 0.6639, 0.8713], ["Si", 0.3737, 0.5314, 0.6182], ["Si", 0.0722, 0.9732, 0.7167], ["O", 0.8981, 0.8706, 0.9726], ["O", 0.2477, 0.1653, 0.544], ["Si", 0.145, 0.1802, 0.9322], ["O", 0.6883, 0.5933, 0.4778], ["O", 0.9909, 0.2066, 0.6692], ["O", 0.9064, 0.0381, 0.9118], ["O", 0.2072, 0.5438, 0.7368], ["O", 0.1411, 0.6913, 0.6455], ["Si", 0.8832, 0.358, 0.8455], ["Si", 0.7217, 0.3768, 0.5718], ["O", 0.3683, 0.9685, 0.8844], ["Si", 0.3075, 0.9004, 0.6764], ["O", 0.0641, 0.8735, 0.6041], ["O", 0.6399, 0.4926, 0.8249], ["O", 0.6606, 0.1484, 0.729], ["O", 0.0649, 0.4878, 0.674], ["O", 0.6891, 0.9394, 0.5225], ["O", 0.0048, 0.5598, 0.6006], ["O", 0.9778, 0.0804, 0.601], ["O", 0.0838, 0.7578, 0.9365], ["O", 0.4208, 0.413, 0.9137], ["O", 0.2342, 0.2857, 0.9436], ["O", 0.8908, 0.0132, 0.485], ["Si", 0.1064, 0.2228, 0.6994], ["O", 0.3853, 0.2487, 0.4752], ["Si", 0.193, 0.6565, 0.5186], ["Si", 0.4188, 0.8056, 0.4939], ["Si", 0.2865, 0.9174, 0.8474], ["O", 0.3397, 0.7982, 0.8266], ["O", 0.9614, 0.4398, 0.4991], ["Si", 0.1718, 0.7857, 0.6089], ["O", 0.5647, 0.072, 0.9101], ["O", 0.2866, 0.7475, 0.4973], ["O", 0.6247, 0.3011, 0.6001], ["O", 0.3797, 0.1872, 0.6117], ["O", 0.7182, 0.9889, 0.9557], ["Si", 0.8345, 0.9299, 0.9341], ["Si", 0.3547, 0.1695, 0.6599], ["O", 0.3308, 0.5781, 0.8066], ["O", 0.5194, 0.7114, 0.9525], ["O", 0.1296, 0.1927, 0.8808], ["O", 0.7842, 0.6784, 0.8354], ["Si", 0.634, 0.0063, 0.7282], ["O", 0.6057, 0.9754, 0.6802], ["Si", 0.7002, 0.4266, 0.7857], ["O", 0.7584, 0.2013, 0.9392], ["O", 0.5408, 0.0656, 0.4686], ["Si", 0.8623, 0.8765, 0.7685], ["O", 0.6438, 0.7219, 0.5499], ["O", 0.4858, 0.1649, 0.5398], ["Si", 0.5111, 0.9728, 0.881], ["O", 0.8334, 0.6259, 0.6908], ["O", 0.6259, 0.4717, 0.958], ["Si", 0.8586, 0.7891, 0.8537], ["O", 0.2267, 0.2749, 0.8128], ["O", 0.7742, 0.8378, 0.6607], ["O", 0.8304, 0.4726, 0.8692], ["Si", 0.8829, 0.177, 0.9178], ["Si", 0.0041, 0.9648, 0.5725], ["O", 0.1893, 0.8969, 0.7057], ["O", 0.4342, 0.646, 0.8773], ["Si", 0.6057, 0.2715, 0.7168], ["Si", 0.0867, 0.4774, 0.723], ["Si", 0.705, 0.6071, 0.5285], ["O", 0.4088, 0.8178, 0.6968], ["O", 0.4573, 0.429, 0.6387], ["Si", 0.3777, 0.4808, 0.5336], ["O", 0.2452, 0.5243, 0.5224], ["O", 0.1859, 0.7138, 0.5658], ["O", 0.5133, 0.9857, 0.7547], ["O", 0.1774, 0.0607, 0.9536], ["O", 0.7759, 0.6519, 0.6173], ["Si", 0.109, 0.7636, 0.8877], ["O", 0.0234, 0.367, 0.8342], ["O", 0.0024, 0.2206, 0.9463], ["Si", 0.3348, 0.5426, 0.7585], ["O", 0.2404, 0.5147, 0.9536], ["O", 0.5615, 0.8403, 0.8848], ["O", 0.8057, 0.3006, 0.5423], ["Si", 0.7004, 0.9488, 0.6428], ["O", 0.2351, 0.4939, 0.6197], ["Si", 0.1244, 0.1404, 0.5214], ["Si", 0.7425, 0.6993, 0.6624], ["Si", 0.4459, 0.0404, 0.7947], ["O", 0.428, 0.1829, 0.7802], ["Si", 0.6081, 0.8606, 0.5526], ["Si", 0.6367, 0.128, 0.9495], ["Si", 0.1428, 0.3122, 0.8534], ["Si", 0.9327, 0.0862, 0.648], ["O", 0.8691, 0.3882, 0.9806], ["O", 0.991, 0.9242, 0.754], ["O", 0.8876, 0.2437, 0.4693], ["O", 0.4848, 0.2371, 0.6794], ["O", 0.8132, 0.4344, 0.6052], ["O", 0.1166, 0.1064, 0.7285], ["Si", 0.3698, 0.2172, 0.5608], ["O", 0.8895, 0.8999, 0.5552], ["Si", 0.5402, 0.7072, 0.9042]]}, "definitions": "The barrier for holes is the channel's valence edge less the insulator's, and that for electrons is the insulator's conduction edge less the channel's. By our own rule, the glass's valence edge passes over one filled level for every 20 anions, which in oxides usually puts it 0.2 to 0.7 eV under the highest, and with nitrogen can put it further. Its conduction edge passes over up to as many empty levels that are spread over fewer than ten atoms.", "run_times": ["r²SCAN and HSE06 on the channel's crystal in our DFT code (8 atoms): 41 s on 16 vCPUs (AMD EPYC).", "melt, quench and vibrations of the glass with PET-MAD, 6 runs (117 atoms): 2,438 to 2,602 s each on 4 vCPUs (AMD EPYC).", "r²SCAN relaxation of the glass in our DFT code, 6 runs (117 atoms): 114 to 294 s each on 16 vCPUs (AMD EPYC, Intel Xeon).", "levels of the glass in our DFT code, once with HSE06 and twice with dielectric-dependent PBE0, 6 runs (117 atoms): 205 to 374 s each on 16 vCPUs (AMD EPYC, Intel Xeon).", "melt and quench of the insulator on the channel with PET-MAD, 10 runs (247 atoms): 1,276 to 3,671 s each on 16 vCPUs (AMD EPYC).", "r²SCAN relaxation of the stack in our DFT code, 10 runs (247 atoms): 168 to 599 s each on 16 vCPUs (AMD EPYC, Intel Xeon)."]}